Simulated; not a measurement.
{"formula": "Zr3O", "space_group": "R-3c", "property": "thermal expansion", "method": {"name": "the quasi-harmonic approximation to first order (Grüneisen's relation), by finite displacements in r²SCAN", "program": "The DFT code for the forces and stresses, with our own scripts for the phonons and their sums", "known_error": "In our test of r²SCAN on 24 metals, mostly elements, the mean coefficient near 300 K was typically 10% from the measured one, and nine in ten were within 27%, while along an axis r²SCAN and PBEsol differed by up to 7 × 10⁻⁶/K in seven metals, and by 17 in a layered one."}, "notes": ["The phonons are frozen waves at one special wavevector, in a supercell of 16 atoms, with the crystal pulled and pushed by up to 0.8%.", "The modes and the stiffness are kept as at 0 K, so above 300 K a real crystal's coefficient usually rises further than these do.", "The full quasi-harmonic approximation, which lets the crystal soften as it swells and here, as a simplification, takes each frequency as a straight line in the strain, is no surer than the first order.", "In our test, a finer set of wavevectors typically moved the Grüneisen parameter of a group of modes by under 0.1, but by up to 0.4, and its mean frequency by up to 6%.", "The listed modes are at the volume of 0 K, and their Grüneisen parameters are for pressure from all sides. A single mode's is less sure than a group's, above all at a low frequency.", "In a metal the axes are much less sure than their mean.", "Left out are defects, melting and other changes of phase, and any anharmonicity beyond the modes' shift with strain.", "A mean coefficient is over the directions, and at one temperature unless a range is named. The bulk moduli are Reuss's bound. Those at 0 and 300 K are the static lattice's at those temperatures' volumes, so they have only the softening that comes from swelling. The modes are grouped by frequency, and their Grüneisen parameters are weighted by heat capacity. Those, the thermal pressures and any compliances are at the volume of 0 K with zero-point motion, and the mean coefficient is the thermal pressure over three times the modulus there.", "Wavevectors q are in the reciprocal axes of the conventional cell."], "structure": {"cell": {"a": 5.656, "c": 15.583}, "sites": [["Zr", "18e", 0.3418, 0, 0.25], ["O", "6b", 0, 0, 0]], "relaxed_in": "r²SCAN", "starting_structure": "a measured one from the Crystallography Open Database"}, "values": {"mean_linear_expansion_at_300_K_1e-6_per_K": 6.8, "expansion_by_axis_at_300_K_1e-6_per_K": {"a": 5.9, "b": 5.9, "c": 8.6}, "thermal_pressure_by_axis_at_300_K_MPa_per_K": {"a": 2.7, "b": 2.7, "c": 3.0}, "compliances_at_0_K_per_TPa": {"S11 + S12": 3.98, "S13": -1.56, "S33": 5.57}, "mean_linear_expansion_by_temperature_1e-6_per_K": {"100 K": 3.5, "200 K": 5.9, "300 K": 6.8, "400 K": 7.2, "500 K": 7.5, "700 K": 7.7, "1000 K": 7.9, "1300 K": 8.0}, "mean_linear_expansion_from_300_to_1000_K_1e-6_per_K": 7.6, "fully_quasi_harmonic_expansion_at_300_K_1e-6_per_K": 7.0, "electrons_part_of_expansion_1e-6_per_K": 0.1, "mean_gruneisen_parameter_at_300_K": 1.35, "mean_frequency_by_third_of_the_modes_cm-1": {"lowest": 127, "middle": 184, "highest": 374}, "gruneisen_parameter_by_third_of_the_modes": {"lowest": 1.0, "middle": 1.4, "highest": 1.8}, "part_of_mean_expansion_by_third_of_the_modes_1e-6_per_K": {"lowest": 1.8, "middle": 2.4, "highest": 2.5}, "thermal_pressure_at_300_K_MPa_per_K": 2.8, "zero_point_swelling_percent_of_volume": 0.42, "volume_at_300_K_Å3_per_atom": 18.13, "density_at_300_K_g_per_cm3": 6.63, "static_bulk_modulus_GPa": 139, "bulk_modulus_at_0_K_GPa": 137, "bulk_modulus_at_300_K_GPa": 136, "heat_capacity_at_constant_pressure_at_300_K_J_per_K_mol_atoms": 22.7, "specific_heat_at_300_K_J_per_g_K": 0.313, "electrons_part_of_heat_capacity_J_per_K_mol_atoms": 0.3, "calculated_wavevectors": [{"at": "q = (0, 1/2, 1)", "modes_as_cm-1_and_gruneisen_parameter": [[90, 1.3], [90, 0.5], [103, 1.0], [136, 0.9], [137, 1.2], [152, 1.1], [155, 1.1], [155, 1.1], [160, 1.3], [166, 1.5], [167, 1.5], [173, 1.84], [189, 1.03], [204, 0.98], [206, 1.55], [208, 1.2], [220, 1.59], [243, 1.56], [406, 2.01], [411, 1.92], [420, 2.0], [429, 1.7], [431, 1.81], [433, 1.79]]}]}, "measured": ["Measured: volume 17.83 Å³/atom (diffraction)."], "ground_state": {"method": "r²SCAN", "program": "dft", "energy_above_hull_meV_per_atom": 0, "magnetic_order": "none"}, "notes_on_the_results": {"notes": ["The wavevectors were chosen by the learned potentials PET-OMAD and PET-MAD, which give 8.2 and 6.8 × 10⁻⁶/K for the mean coefficient at 300 K, on structures that the potentials relaxed and DFT didn't. In our tests such a set typically missed a denser one's mean coefficient by 1%, and one time in ten by 4%, and an axis by three times as much.", "No mode at these wavevectors has a negative Grüneisen parameter.", "In DFT the crystal has no imaginary mode at the wavevectors that were calculated for these numbers, near the volume that zero-point motion gives it. The electrons are smeared by 0.25 eV, which can hide an instability that comes from states near the Fermi level. The crystal is stable throughout the zone in the learned potentials PET-OMAD, PET-MAD and PET-OMat, on structures that the potentials relaxed and DFT didn't.", "A separate calculation of its harmonic spectrum, by frozen waves, found no imaginary mode at its own wavevectors."]}, "run_times": {"this_property": ["The learned potential PET-OMAD, relaxation, and quasi-harmonic phonons in supercells (8-atom unit cell): 99 s on 4 vCPUs (Intel Xeon).", "The learned potential PET-MAD, relaxation, and quasi-harmonic phonons in supercells (8-atom unit cell): 1.8 min on 4 vCPUs (Intel Xeon).", "The learned potential PET-OMat, relaxation, and quasi-harmonic phonons in supercells (8-atom unit cell): 96 s on 4 vCPUs (Intel Xeon).", "r²SCAN single point, 12 runs (8 atoms, 9×9×9 k-mesh): 14 to 36 s each on 4 vCPUs (Intel Xeon), summing to 5.2 min.", "r²SCAN single point, 32 runs (16 atoms, 96 k-points): 17 to 43 s each on 16 vCPUs (Intel Xeon), summing to 13 min.", "Together these used 4.2 vCPU-hours."]}}